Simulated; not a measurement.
{"formula": "RhPtAuIn", "space_group": "Pmmm", "property": "electric field gradients and quadrupole couplings", "method": {"name": "r²SCAN", "program": "dft", "known_error": "These runs use's own PAW data, which differ from the ground state's."}, "notes": ["The gradients are for atoms at rest. Vzz is the tensor's principal value of largest size. A coupling is the size of eQVzz/h, for the isotope's tabulated quadrupole moment Q (Stone, IAEA, INDC(NDS)-0833, 2021).", "Spin–orbit coupling is left out, which can move the gradients at and beside Pt, Au and In. In our tests it moved some heavy elements' by next to nothing, and Bi's in Bi₂Se₃ by over half.", "We haven't compared a gradient at Pt with measurement, so the known error doesn't cover it."], "caution": "Some of these results are doubtful; see the notes after them.", "structure": {"cell": {"a": 3.835, "b": 4.087, "c": 4.184}, "sites": [["Rh", "1a", 0, 0, 0], ["Pt", "1g", 0, 0.5, 0.5], ["Au", "1d", 0.5, 0, 0.5], ["In", "1f", 0.5, 0.5, 0]], "relaxed_in": "r²SCAN", "starting_structure": "a calculated one from the Alexandria database"}, "values": {"sites": {"Rh": {"Vzz_1e21_V_per_m2": -3.54, "asymmetry": 0.16}, "Pt": {"Vzz_1e21_V_per_m2": -10.6, "asymmetry": 0.36}, "Au": {"Vzz_1e21_V_per_m2": -10.0, "asymmetry": 0.06, "Vzz_axis": "along a", "isotope": "197Au", "quadrupole_coupling_size_MHz": 133, "highest_NQR_line_MHz": 66.4}, "In": {"Vzz_1e21_V_per_m2": -3.62, "asymmetry": 0.82, "isotope": "115In", "quadrupole_coupling_size_MHz": 67.6, "highest_NQR_line_MHz": 10.6}}}, "ground_state": {"method": "r²SCAN", "program": "dft", "energy_above_hull_meV_per_atom": 54, "magnetic_order": "none"}, "notes_on_the_results": {"notes": ["By Löwdin's projections in the DFT code, Au's d orbitals hold 9.62 electrons, and dxy + dx²−y² − (dxz + dyz)/2 − dz² is +0.01, with z along the axis of Vzz. These counts move charge from anions to cations, so they compare only between sites with like neighbours, and to about 0.03 electron. A positive imbalance makes Vzz more positive, but uneven p orbitals, which aren't counted, often outweigh it.", "The gradient at Pt is what is left of large parts that cancel.", "The gradient at Au is less sure than the known error says. Those of linear gold(I) were 11 to 38% too small, and those of square-planar gold(III) up to 1.9 mm/s off, most of all where the measured one is near zero.", "At Rh, Pt and In, a coarser mesh of k-points may change the gradient by up to a quarter, or by 0.04 × 10²¹ V/m² where it is small.", "Where the asymmetry is near 1, Vzz's sign and axis say little."]}, "run_times": {"this_property": ["r²SCAN single point with electric field gradients (4 atoms, 15,120 k-points): 2.9 min on 4 vCPUs (Intel Xeon).", "r²SCAN single point with electric field gradients on a coarser k-mesh as a check (4 atoms, 5,880 k-points): 1.8 min on 4 vCPUs (Intel Xeon).", "r²SCAN single point (4 atoms, 3,168 k-points): 35 s on 4 vCPUs (AMD EPYC).", "Together these used 21 vCPU-minutes."]}}